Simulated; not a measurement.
{"formula": "Ta15Ru", "space_group": "Pm-3m", "property": "electric field gradients and quadrupole couplings", "method": {"name": "r²SCAN", "program": "dft", "known_error": "In our tests on 74 crystals, 83 quadrupole couplings of various elements lay typically 10% from the measured ones, and within 25% four times in five, though small ones can be far off."}, "notes": ["The gradients are for atoms at rest. Vzz is the tensor's principal value of largest size. A coupling is the size of eQVzz/h, for the isotope's tabulated quadrupole moment Q (Stone, IAEA, INDC(NDS)-0833, 2021). A site's number counts its element's sites in the structure's order.", "Spin–orbit coupling is left out, which can move the gradients at and beside Ta. In our tests it moved some heavy elements' by next to nothing, and Bi's in Bi₂Se₃ by over half."], "caution": "Some of these results are doubtful; see the notes after them.", "values": {"sites": {"Ta1": {"Vzz_1e21_V_per_m2": 0.0}, "Ta2": {"Vzz_1e21_V_per_m2": 13.9, "asymmetry": 0.0, "Vzz_axis": "along ⟨100⟩", "isotope": "181Ta", "quadrupole_coupling_size_MHz": 1067, "highest_NQR_line_MHz": 229}, "Ta3": {"Vzz_1e21_V_per_m2": -1.33, "asymmetry": 0.0, "Vzz_axis": "along ⟨100⟩", "isotope": "181Ta", "quadrupole_coupling_size_MHz": 102, "highest_NQR_line_MHz": 21.8}, "Ta4": {"Vzz_1e21_V_per_m2": -2.9, "asymmetry": 0.0, "Vzz_axis": "along ⟨111⟩ (along its bonds to Ru and Ta)", "isotope": "181Ta", "quadrupole_coupling_size_MHz": 222, "highest_NQR_line_MHz": 47.6}, "Ru": {"Vzz_1e21_V_per_m2": 0.0}}}, "structure": {"cell": {"a": 6.566}, "sites": [["Ta", "1a", 0, 0, 0], ["Ta", "3c", 0, 0.5, 0.5], ["Ta", "3d", 0.5, 0, 0], ["Ta", "8g", 0.2537, 0.2537, 0.2537], ["Ru", "1b", 0.5, 0.5, 0.5]], "relaxed_in": "r²SCAN", "starting_structure": "a guess, made by putting other elements into another crystal's structure, and relaxing or resizing it with learned potentials"}, "ground_state": {"method": "r²SCAN", "program": "dft", "energy_above_hull_meV_per_atom": 18, "magnetic_order": "none"}, "notes_on_the_results": {"notes": ["At Ta3, a coarser mesh of k-points changes the gradient by 15%.", "At Ta4, a coarser mesh of k-points changes the gradient by 7%.", "By Löwdin's projections, Ta2's d orbitals hold 4.20 electrons, and dxy + dx²−y² − (dxz + dyz)/2 − dz² is −0.04, with z along the axis of Vzz; Ta3's d orbitals hold 4.12 electrons, and dxy + dx²−y² − (dxz + dyz)/2 − dz² is +0.02, with z along the axis of Vzz; Ta4's d orbitals hold 4.10 electrons, and dxy + dx²−y² − (dxz + dyz)/2 − dz² is +0.11, with z along the axis of Vzz. These counts move charge from anions to cations, so they compare only between sites with like neighbours, and to about 0.03 electron. A positive imbalance makes Vzz more positive, but uneven p orbitals, which aren't counted, often outweigh it."]}, "run_times": {"this_property": ["r²SCAN single point with electric field gradients, 2 runs (16 atoms): 18 s (500 k-points) and 22 s (686 k-points) on 4 vCPUs (AMD EPYC).", "r²SCAN single point (16 atoms, 686 k-points): 35 s on 4 vCPUs (AMD EPYC).", "Together these used 5.0 vCPU-minutes."]}}